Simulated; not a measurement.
{"formula": "Al2Se3", "space_group": "Cc", "property": "point defect", "of": {"defect": "Be on Al's site", "site": ["Al", "4a", 0, 0.0847, 0]}, "method": {"name": "r²SCAN+rVV10 supercell at one k-point, searched from several starting structures in PBEsol, corrected for its size, and set against HSE06's band edges", "program": "VASP 6.6.1, with our DFT code for the band edges and the permittivity, and pydefect 0.10.1 for the correction", "known_error": "Twenty-four acceptors' levels were 0.26 eV from measured ones on average, and mostly too deep, and localised holes were up to 0.8 eV too deep; formation energies were 0.5 eV off for Schottky and Frenkel pairs, nearly all in halides, and a like calculation of neutral oxygen vacancies was 0.8 eV off."}, "notes": ["Charges from +1 to −1 were calculated, in a supercell of 50 atoms whose images lie 10.8 Å apart. There, at one mean-value k-point, away from Γ, VASP relaxed eleven defect structures with PBEsol, and then, with r²SCAN+rVV10, the best at each charge that the defect held. A relaxation stops, often at its first step in the second functional, once it is predicted to gain under 4 meV more in the first or 8 meV in the second, and that gain is counted. One that runs out of steps may have up to 50 meV left. The size correction (after Kumagai and Oba) uses a static permittivity of 7.6 to 8.9 by axis. Of two sites it is on the one that is lowest at a charge of −1, by 0.00 eV in PBEsol. Its other charges were started only there, and on another site its levels may differ.", "The remaining notes are on the crystal's structure and ground state.", "A crystal with this formula and space group has been made, but this one began from another, predicted structure, and needn't have the same arrangement of atoms.", "The gap in r²SCAN+rVV10 is typically 20 to 30% too narrow, by our tests."], "caution": "Some of these results are doubtful; see the notes after them.", "structure": {"cell": {"a": 6.68, "b": 11.725, "c": 6.656, "beta": 108.64}, "sites": [["Al", "4a", 0, 0.0847, 0], ["Al", "4a", 0.0314, 0.2525, 0.5026], ["Se", "4a", 0.1352, 0.4152, 0.3644], ["Se", "4a", 0.1457, 0.2542, 0.8877], ["Se", "4a", 0.1586, 0.0792, 0.3837]], "relaxed_in": "r²SCAN+rVV10", "starting_structure": "a calculated one from the Alexandria database"}, "values": {"host_band_gap_eV": 2.97, "stable_charges": [0, -1], "further_charges_may_be_stable": true, "transition_levels": [{"charges": "0/-1", "above_valence_band_eV": 0.88, "below_conduction_band_eV": 2.09, "kind": "hole localised at the defect"}], "formation_energy_with_fermi_level_at_valence_band_top_eV": {"+1": 1.45, "0": 0.76, "-1": 1.64}, "formation_energy_with_fermi_level_in_mid_gap_eV": 0.16, "growth_for_these_energies": {"favours_the_defect": "most", "chemical_potentials_from_elements_at_0_K_eV": {"Be": -1.98, "Al": -2.48}, "in_equilibrium_with": ["elemental Se", "solid BeAl₂Se₄ (structure by analogy)"]}, "unpaired_electrons": {"0": 1, "-1": 0}, "capture_of_a_carrier": {"charge_before": 0, "captures": "electron", "zero_phonon_line_eV": 2.09, "relaxation_energy_eV": 0.34, "mean_phonon_energy_meV": 44, "huang_rhys_factor": 7.7, "classical_barrier_to_nonradiative_capture_eV": 2.24, "emission_peak_if_radiative_eV": 1.75, "emission_width_at_300_K_eV": 0.35}}, "ground_state": {"method": "r²SCAN+rVV10", "program": "our DFT code", "energy_above_hull_meV_per_atom": 5, "magnetic_order": "none"}, "notes_on_the_results": {"notes": ["Aligned by the mean electrostatic potential, HSE06's valence-band top lies 0.35 eV below r²SCAN+rVV10's, and its conduction-band bottom 0.14 eV above r²SCAN+rVV10's, whose gap is 2.48 eV with the supercell's settings. Unless it is said below, a deep level stays put while those edges move, so its depth changes by that edge's shift.", "At the level (0/−1) the hole is localised on a single Se (one with 1 Al and 1 Be neighbours). Its energy is taken from the orbital that it empties, in the distorted cell with that orbital filled, since r²SCAN would spread it out, and moves with the valence-band top from r²SCAN to HSE06. It isn't known whether the defect can turn positive, since no starting structure put a second hole into the first one's distortion.", "At a charge of −1, it has 4 Se at 2.14 to 2.30 Å, where Al had 4 Se at 2.31 to 2.44 Å. At a charge of 0 the defect has the localised hole. 71% of its orbital is on one Se, with 8% on another Se nearby. The first Se's bond to Be, of 2.14 Å, lengthens by 0.09 Å, and its bond to Al, of 2.28 Å, lengthens by 0.12 Å. The Se moves 0.19 Å relative to those neighbours.", "At a charge of +1 it or the atoms near it can rearrange, but the best such structure that was found misses being stable by 0.69 eV where it comes nearest: it has 4 Se at 2.19 to 2.26 Å, where Al had 4 Se at 2.31 to 2.44 Å, and lies 0.4 Å off the site, and one Se atom has moved 0.9 Å towards the defect's site, and two Se have formed a bond of 2.45 Å.", "At a charge of 0 the defect can capture an electron from the conduction-band bottom, which frees 2.09 eV. The atoms then move, by 2.6 amu^½ Å in mass-weighted distance, and give 0.34 eV to phonons, so the emission peaks at 1.75 eV. Of that relaxation, 0.10 eV is the correction for the cell's size, mostly for the ions' polarisation beyond it. The motion and its forces are only those within the cell. By the forces that set off that motion, the phonons' mean energy is 44 meV, and so the Huang–Rhys factor is 7.7. That makes the band 0.29 eV wide at half its height in the cold, and 0.35 eV at 300 K. The two states' parabolas cross 2.2 eV up, which is the classical barrier to capture without light. Any error in HSE06's gap passes into these energies. Stiff modes rule the phonons' mean energy, so the Huang–Rhys factor is a lower bound. In our tests in GaN, this method's emission peaks were 0.15 to 0.9 eV too low.", "With the Fermi level less than 1.32 eV below the conduction-band bottom its energy is below zero, so it would form until it had pushed the Fermi level back.", "Only the nearest neighbours are listed, so longer bonds may be left out. HSE06 often makes so wide a gap too narrow, by a few tenths of an eV or, in the widest, by over 2 eV, so levels may lie further from one edge or both than is given, and one just inside the true gap may be missed. The edges' error also passes into the formation energies of charged states, and of those with a shallow or localised carrier.", "The remaining notes are on the crystal's structure and ground state.", "The crystal lies 5 meV per atom above another structure of this formula, one built by analogy with a form of GaCrSe₃, in space group Pnma."]}, "run_times": {"this_property": ["Our DFT code, r²SCAN single point, 2 runs (10 atoms): 12 s (36 k-points) and 28 s (180 k-points) on 4 vCPUs (AMD EPYC).", "Our DFT code, r²SCAN single point with band energies (10 atoms, 36 k-points, bands at 97 k-points): 10 s on 16 vCPUs (AMD EPYC).", "Our DFT code, r²SCAN single point with band energies, 2 runs (10 atoms): 12 s (36 k-points, bands at 11 k-points) and 21 s (80 k-points, bands at 4 k-points) on 4 vCPUs.", "Our DFT code, HSE06 single point (10 atoms, 36 k-points): 47 s on 16 vCPUs (Intel Xeon).", "Our DFT code, r²SCAN DFPT Γ-point phonons, permittivity and Born charges with their ground state (10 atoms, 4×4×4 k-mesh, further k-points of its own for the field's response): 72 s on 16 vCPUs (Intel Xeon).", "pydefect, finite-size charge corrections, 16 runs: 2 to 3 s each on 4 vCPUs (AMD EPYC), summing to 41 s.", "Its runs, timed or not, include those on the perfect crystal, and any on an element, but not those behind its hull of competing phases."]}}